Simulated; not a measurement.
{"formula": "Sr3Sn2O7", "space_group": "I4/mmm", "property": "dielectric response", "method": {"name": "r²SCAN perturbation theory, at 0 K", "program": "dft", "known_error": "In our tests against measurements, in r²SCAN, electronic permittivities of main-group and closed-shell compounds were typically 4% too high (65 crystals), and static ones from 20 to 40 were 16% off (20, mostly measured at room temperature)."}, "notes": ["The indices and the reflectance, at normal incidence, hold well below the gap and above the vibrations, and the polarisability is by Clausius and Mossotti's relation. A single permittivity is a mean over directions, and the single index and the reflectance follow from the mean electronic permittivity. The principal indices are listed lowest first, and the birefringence is their spread.", "Tensors have x along a and y in the plane of a and b, and a Born tensor is that of the atom at its site's listed position, with a row for each direction of the field. An element's sites are numbered in the structure's order.", "The listed frequencies are harmonic, at Γ and transverse, with each degenerate set given once. Stability away from Γ wasn't calculated.", "The values leave out spin–orbit coupling.", "The remaining notes are on the crystal's structure and ground state.", "The gap in r²SCAN is typically 20 to 30% too narrow, by our tests."], "structure": {"cell": {"a": 4.063, "c": 20.671}, "sites": [["Sr", "2a", 0, 0, 0], ["Sr", "4e", 0, 0, 0.1857], ["Sn", "4e", 0, 0, 0.4011], ["O", "2b", 0, 0, 0.5], ["O", "4e", 0, 0, 0.3021], ["O", "8g", 0, 0.5, 0.097]], "relaxed_in": "r²SCAN", "starting_structure": "a calculated one from the Alexandria database"}, "values": {"static_permittivity": 25.3, "electronic_permittivity": 3.72, "ionic_permittivity": 21.6, "refractive_index": 1.93, "principal_refractive_indices": [1.926, 1.926, 1.936], "birefringence": 0.01, "reflectance_below_the_gap": 0.101, "electronic_polarisability_Å3_per_formula_unit": 19.4, "static_permittivity_tensor": [[30.6, 0, 0], [0, 30.6, 0], [0, 0, 14.8]], "electronic_permittivity_tensor": [[3.71, 0, 0], [0, 3.71, 0], [0, 0, 3.75]], "born_charges_e": [{"site": "Sr1", "mean": 2.54, "tensor": [[2.57, 0, 0], [0, 2.57, 0], [0, 0, 2.48]]}, {"site": "Sr2", "mean": 2.46, "tensor": [[2.33, 0, 0], [0, 2.33, 0], [0, 0, 2.71]]}, {"site": "Sn", "mean": 4.15, "tensor": [[4.25, 0, 0], [0, 4.25, 0], [0, 0, 3.93]]}, {"site": "O1", "mean": -2.24, "tensor": [[-1.79, 0, 0], [0, -1.79, 0], [0, 0, -3.14]]}, {"site": "O2", "mean": -2.22, "tensor": [[-1.91, 0, 0], [0, -1.91, 0], [0, 0, -2.84]]}, {"site": "O3", "mean": -2.27, "tensor": [[-3.22, 0, 0], [0, -1.84, 0], [0, 0, -1.74]]}], "infrared_active_frequencies_cm-1": [72, 99, 141, 175, 191, 219, 251, 297, 591, 702, 730], "permittivity_that_each_adds": [1.29, 12.8, 1.63, 0.51, 0.11, 0.25, 3.11, 1.2, 0.29, 0.43, 0.04], "other_optical_frequencies_cm-1": [77, 117, 181, 199, 223, 224, 238, 249, 410, 613, 703], "highest_polar_longitudinal_frequency_cm-1": 778}, "ground_state": {"method": "r²SCAN", "program": "dft", "energy_above_hull_meV_per_atom": 14, "magnetic_order": "none"}, "notes_on_the_results": {"notes": ["Of the 21.6 that the ions add to the mean permittivity, 12.8 comes from the vibration at 99 cm⁻¹ (kinetic energy 53% Sr, 31% O and 16% Sn) and 3.11 from that at 251 cm⁻¹ (65% O and 32% Sn). The lowest vibration that adds 0.1 or more is at 72 cm⁻¹ (96% Sr), and adds 1.29. The polar vibrations' mean frequency, weighted by what each adds and taken over inverse squares, is 112 cm⁻¹.", "The lowest optical vibration's kinetic energy is 96% Sr, and the highest one's 97% O.", "The structure's symmetry forbids piezoelectricity.", "The remaining notes are on the crystal's structure and ground state.", "Another structure of this formula, one from the Materials Project in space group Cmcm, lies 13 meV per atom below the crystal."]}, "run_times": {"this_property": ["r²SCAN DFPT Γ-point phonons, permittivity and Born charges with their ground state (12 atoms, 64 k-points, further k-points of its own for the field's response): 11 s on 16 vCPUs (AMD EPYC)."]}}